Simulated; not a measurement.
{"formula": "BaSrGeS4", "space_group": "P2_1/m", "property": "effective masses", "method": {"name": "r²SCAN+rVV10 without spin–orbit coupling or phonons, as the bare bands' conductivity masses, averaged over each edge's carriers at 300 K", "program": "The DFT code and BoltzTraP2 26.3.1", "known_error": "In our tests against HSE06 with spin–orbit coupling, r²SCAN's mean masses were 8% off for the electrons of 12 semiconductors and 13% off for the holes of nine, which were mostly too light."}, "notes": ["A carrier's mass is the harmonic mean over directions.", "The distance to the next band is the least at one k-point, among the states within 0.1 eV of the edge.", "Coordinates of k are in the reciprocal axes of the conventional cell.", "The remaining notes are on the crystal's structure and ground state.", "The gap in r²SCAN+rVV10 is typically 20 to 30% too narrow, by our tests."], "structure": {"cell": {"a": 6.724, "b": 6.733, "c": 8.546, "beta": 108.42}, "sites": [["Ba", "2e", 0.2244, 0.25, 0.4287], ["Sr", "2e", 0.2756, 0.25, 0.9479], ["Ge", "2e", 0.7166, 0.25, 0.8045], ["S", "2e", 0.898, 0.25, 0.0686], ["S", "2e", 0.9101, 0.25, 0.6371], ["S", "4f", 0.4998, 0.0051, 0.2503]], "relaxed_in": "r²SCAN+rVV10", "starting_structure": "a calculated one from the Alexandria database"}, "values": {"electron_mass_mₑ": 1.1, "electron_masses_by_direction_mₑ": {"along b": 0.62, "at 4° from c": 1.5, "at 4° from the normal to the bc plane": 3.0}, "electron_density_of_states_mass_mₑ": 1.7, "effective_density_of_conduction_states_at_300_K_per_cm3": 5.5e+19, "conduction_bottom_at": "zone-boundary point k = (0.5, 0, 0)", "distance_to_the_next_conduction_band_eV": 0.02, "hole_mass_mₑ": 0.81, "hole_masses_by_direction_mₑ": {"along b": 0.3, "at 11° from the normal to the bc plane": 3.8, "at 11° from c": 7.7}, "hole_density_of_states_mass_mₑ": 1.7, "effective_density_of_valence_states_at_300_K_per_cm3": 5.7e+19, "valence_top_at": "Γ", "distance_to_the_next_valence_band_eV": 0.13}, "ground_state": {"method": "r²SCAN+rVV10", "program": "dft", "energy_above_hull_meV_per_atom": 0, "magnetic_order": "none"}, "run_times": {"this_property": ["r²SCAN+rVV10 single point with band energies, 6 runs (14 atoms, 24 k-points): from 12 s (bands at 48 k-points) to 28 s (bands at 320 k-points) on 16 vCPUs (AMD EPYC), summing to 2.1 min.", "BoltzTraP2, band interpolation and Boltzmann transport (14 atoms, 6 bands, 759 irreducible k-points): 28 s on 4 vCPUs (AMD EPYC).", "Together these used 35 vCPU-minutes."]}}